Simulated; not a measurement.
{"formula": "Pd12AuIn3", "space_group": "P4/mmm", "property": "relaxed structure and formation energy", "method": {"name": "r²SCAN", "program": "dft", "known_error": "On alloys and other crystals with few anions or none in our tests, it missed measured formation enthalpies by 0.05 eV per atom and volumes by 1.5% on average. Its competing phases and elements may have used any of our builds. Put on one zero, their energies agreed within 0.13 meV per atom in nine of ten, but about one magnetic run in fifty ended in another state."}, "notes": ["A learned potential took the relaxation's first steps, and DFT finished it. No distortion of lower symmetry was looked for, except any that an order of spins or orbitals brings, so the crystal may be unstable against one.", "The values with spin–orbit coupling rest on a further run, with no atom moved. All the others leave it out.", "The hull is built from a list of measured and predicted phases of these elements, in the same method. Most of those were relaxed by a learned potential and then loosely by DFT, which in a few left the potential's cell as it was.", "In our tests the cohesive energies of 22 transition metals missed by 0.4 eV per atom on average, and a compound carries its elements' errors in proportion.", "The states at the Fermi level are averaged over about 0.1 eV.", "A label such as Pd1 counts that element's sites, in the structure's order.", "The formation energy is relative to fcc Pd (ferromagnetic in r²SCAN, unlike the real metal; the moments lower that metal by about 10 meV per Pd atom), fcc Au and tetragonal In.", "Our list of phases has no other structure of this formula, so none was compared."], "values": {"formation_energy_eV_per_atom": -0.377, "energy_above_hull_meV_per_atom": 21, "cohesive_energy_eV_per_atom": 4.12, "band_gap_eV": 0.0, "states_at_fermi_level_per_eV_per_atom": 0.69, "unenhanced_sommerfeld_coefficient_mJ_per_K2_per_mol_of_atoms": 1.62, "density_g_per_cm3": 11.91, "volume_Å3_per_atom": 15.85, "magnetic_order": "none", "formation_energy_with_spin_orbit_eV_per_atom": -0.377, "band_gap_with_spin_orbit_eV": 0.0, "states_at_fermi_level_with_spin_orbit_per_eV_per_atom": 0.67, "dimensions_of_bonding": 3, "is_polar": false, "nearest_neighbours_Å": {"Pd–Au": 2.8, "Pd–Pd": 2.8, "Pd–In": 2.81}, "neighbours": {"Pd1": "8 Pd at 2.80 Å and 4 Au at 2.83 Å [cuboctahedron]", "Pd2, Pd3 and Pd5": "8 Pd at 2.80 to 2.83 Å and 4 In at 2.81 to 2.83 Å [cuboctahedron]", "Pd4": "8 Pd (4 at 2.80 and 4 at 2.83 Å), 2 Au at 2.80 Å and 2 In at 2.81 Å [cuboctahedron]", "Au": "12 Pd (8 at 2.80 and 4 at 2.83 Å) [cuboctahedron]", "In1 and In2": "12 Pd at 2.81 to 2.83 Å [cuboctahedron]"}, "shortest_distances_of_other_pairs_Å": {"Au–In": 3.93, "In–In": 3.97}, "lowest_mixture_of_other_formulas": [{"formula": "Pd4In", "space_group": "I4/m", "share_of_atoms": 0.625, "formation_energy_eV_per_atom": -0.414, "structure_is_from": "our own calculations"}, {"formula": "Pd3In", "space_group": "I4/mmm", "share_of_atoms": 0.25, "formation_energy_eV_per_atom": -0.503, "structure_is_from": "the Materials Project"}, {"formula": "PdAu", "space_group": "I4_1/amd", "share_of_atoms": 0.125, "formation_energy_eV_per_atom": -0.111, "structure_is_from": "our own calculations"}], "energy_above_that_mixture_meV_per_atom": 21}, "structure": {"cell": {"a": 4.007, "c": 15.796}, "sites": [["Pd", "1a", 0, 0, 0], ["Pd", "1b", 0, 0, 0.5], ["Pd", "2g", 0, 0, 0.248], ["Pd", "4i", 0, 0.5, 0.1242], ["Pd", "4i", 0, 0.5, 0.3739], ["Au", "1c", 0.5, 0.5, 0], ["In", "1d", 0.5, 0.5, 0.5], ["In", "2h", 0.5, 0.5, 0.249]], "relaxed_in": "r²SCAN", "before_relaxation": {"source": "a calculated one from the Alexandria database", "space_group": "P4/mmm", "cell": {"a": 4.035, "c": 16.047}, "sites": [["Pd", "1a", 0, 0, 0], ["Pd", "1b", 0, 0, 0.5], ["Pd", "2g", 0, 0, 0.2482], ["Pd", "4i", 0, 0.5, 0.124], ["Pd", "4i", 0, 0.5, 0.3739], ["Au", "1c", 0.5, 0.5, 0], ["In", "1d", 0.5, 0.5, 0.5], ["In", "2h", 0.5, 0.5, 0.249]]}}, "notes_on_the_results": {"notes": ["The relaxed crystal is itself among the listed phases, one from Alexandria.", "No lower state came from starting with parallel or opposed spins."]}, "run_times": {"relaxation_and_ground_state": ["The learned potential PET-MAD, first guess at the structure, which DFT may not use (16 atoms): 14 s on 4 vCPUs (AMD EPYC).", "r²SCAN single point, 8 runs (16 atoms): from 18 s (144 k-points, light settings) to 41 s (144 k-points, spin-polarised, light settings) on 4 vCPUs, summing to 4.0 min.", "r²SCAN single point, 3 runs: from 7 s (16 atoms, 144 k-points, spin-polarised, light settings) to 31 s (32 atoms, 72 k-points, spin-polarised, light settings) on 16 vCPUs, summing to 57 s.", "r²SCAN relaxation (16 atoms, 196 k-points, 5 steps): 12 s on 16 vCPUs (Intel Xeon).", "r²SCAN single point with band energies (16 atoms, 196 k-points, bands at 103 k-points): 11 s on 16 vCPUs (AMD EPYC).", "r²SCAN single point with density of states (16 atoms, 98 k-points, 784-point k-mesh for the density of states): 16 s on 16 vCPUs (AMD EPYC).", "r²SCAN+SOC single point with density of states (16 atoms, 98 k-points, 784-point k-mesh for the density of states): 52 s on 16 vCPUs (AMD EPYC).", "Together these used 56 vCPU-minutes."]}}